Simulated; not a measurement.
{"formula": "Na3UTi2S6", "space_group": "C2/m", "property": "relaxed structure and formation energy", "method": {"name": "r²SCAN", "program": "dft", "known_error": "On compounds of Pa to Cm in our tests, with or without rVV10, it missed over 50 measured formation enthalpies by 0.07 to 0.08 eV per atom and 147 volumes by 2.2% on average. Its competing phases and elements may have used any of our builds. Put on one zero, their energies agreed within 0.13 meV per atom in nine of ten, but about one magnetic run in fifty ended in another state."}, "notes": ["A learned potential took the relaxation's first steps, and DFT finished it. No distortion of lower symmetry was looked for, except any that an order of spins or orbitals brings, so the crystal may be unstable against one.", "The values with spin–orbit coupling rest on a further run, with no atom moved and the spins started along c. All the others leave it out. With Pa to Cm we haven't tested the coupling's effect on the formation energy against measurement, and it can differ much between functionals and between programs.", "The hull is built from a list of measured and predicted phases of these elements, in the same method. Most of those were relaxed by a learned potential and then loosely by DFT, which in a few left the potential's cell as it was.", "In our tests the cohesive energies of 22 transition metals missed by 0.4 eV per atom on average, and a compound carries its elements' errors in proportion.", "In our tests the cohesive energies of Th to Cm missed by up to 1 eV per atom.", "The states at the Fermi level are averaged over about 0.1 eV.", "A label such as Na1 counts that element's sites, in the structure's order.", "The formation energy is relative to bcc Na, α-U, ω-Ti (lower in r²SCAN than its usual form) and orthorhombic S₈.", "Our list of phases has no other structure of this formula, so none was compared.", "A partly filled 5f shell has several states in r²SCAN, and a calculation can end in one that is up to 0.1 eV per atom above the lowest, with another gap and another ranking of the magnetic orders.", "The moments on uranium are the spins alone, without the orbital moment, which opposes the spin and is usually as large or larger. The real moments on uranium, and their order, may be quite different, or they may vanish.", "Uranium has no stable isotope, so this crystal is radioactive.", "r²SCAN puts the filled 5f levels of uranium too high and the empty ones too low, which can close a gap.", "Without a U, r²SCAN can turn an insulating sulfide or selenide with moments into a metal, as r²SCAN did GaV₄S₈ in our tests, though most such metals had no gap in HSE06 either.", "r²SCAN can give a metal moments that are too large, or that the real one lacks, and can choose the wrong order."], "caution": "Some of these results are doubtful; see the notes after them.", "structure": {"cell": {"a": 6.481, "b": 11.224, "c": 6.968, "beta": 107.98}, "sites": [["Na", "2a", 0, 0, 0], ["Na", "4g", 0, 0.3375, 0], ["U", "2d", 0, 0.5, 0.5], ["Ti", "4h", 0, 0.1724, 0.5], ["S", "4i", 0.2186, 0, 0.7149], ["S", "8j", 0.2519, 0.3245, 0.72]], "relaxed_in": "r²SCAN", "before_relaxation": {"source": "a calculated one from the Alexandria database", "space_group": "C2/m", "cell": {"a": 6.456, "b": 11.2, "c": 7.042, "beta": 107.9}, "sites": [["Na", "2a", 0, 0, 0], ["Na", "4g", 0, 0.3364, 0], ["U", "2d", 0, 0.5, 0.5], ["Ti", "4h", 0, 0.1687, 0.5], ["S", "4i", 0.22, 0, 0.7153], ["S", "8j", 0.2486, 0.3242, 0.7167]]}}, "values": {"formation_energy_eV_per_atom": -1.649, "energy_above_hull_meV_per_atom": 18, "cohesive_energy_eV_per_atom": 4.63, "band_gap_eV": 0.0, "states_at_fermi_level_per_eV_per_atom": 0.33, "unenhanced_sommerfeld_coefficient_mJ_per_K2_per_mol_of_atoms": 0.77, "density_g_per_cm3": 4.1, "volume_Å3_per_atom": 20.09, "magnetic_order": "antiferromagnetic", "kind_of_order_is_decided_in_this_method": false, "net_moment_μB_per_formula_unit": 0.0, "formation_energy_with_spin_orbit_eV_per_atom": -1.648, "band_gap_with_spin_orbit_eV": 0.0, "states_at_fermi_level_with_spin_orbit_per_eV_per_atom": 0.35, "dimensions_of_bonding": 3, "is_polar": false, "nearest_neighbours_Å": {"Ti–S": 2.53, "U–S": 2.69, "Na–S": 2.77}, "neighbours": {"Na1": "6 S (2 at 2.77 and 4 at 2.89 Å) [NaS₆ octahedron, angles 79 to 101°]", "Na2": "6 S (2 at 2.79, 2 at 2.89 and 2 at 2.91 Å) [NaS₆ octahedron, angles 80 to 102°]", "U": "6 S (2 at 2.69 and 4 at 2.71 Å) [US₆ octahedron, angles 86 to 94°]", "Ti": "6 S (2 at 2.53, 2 at 2.54 and 2 at 2.59 Å) [TiS₆ octahedron, angles 83 to 95°]", "S1": "2 Ti at 2.59 Å, 1 U at 2.69 Å and 3 Na (1 at 2.77 and 2 at 2.89 Å)", "S2": "2 Ti at 2.53 and 2.54 Å, 1 U at 2.71 Å and 3 Na (1 at 2.79, 1 at 2.89 and 1 at 2.91 Å)"}, "shortest_distances_of_other_pairs_Å": {"Na–Na": 3.65, "U–Ti": 3.68, "Ti–Ti": 3.68, "Na–U": 3.93, "Na–Ti": 3.95}, "lowest_mixture_of_other_formulas": [{"formula": "Na2US3", "space_group": "C2/m", "share_of_atoms": 0.5, "formation_energy_eV_per_atom": -1.719, "structure_is_from": "the Materials Project"}, {"formula": "NaTiS2", "space_group": "R-3m", "share_of_atoms": 0.333, "formation_energy_eV_per_atom": -1.597, "structure_is_from": "the Materials Project"}, {"formula": "TiS", "space_group": "P-6m2", "share_of_atoms": 0.167, "formation_energy_eV_per_atom": -1.651, "structure_is_from": "the Materials Project"}], "energy_above_that_mixture_meV_per_atom": 18}, "notes_on_the_results": {"notes": ["Through its 6 S, each Na shares edges with 6 Na, 2 U and 4 Ti, and corners with 2 U and 4 Ti. Through its 6 S, U shares edges with 6 Na and 6 Ti, and corners with 6 Na. Through its 6 S, Ti shares edges with 6 Na, 3 U and 3 Ti, and corners with 6 Na.", "The magnetic order is undecided, since the lowest states are too close to rank with confidence."]}, "run_times": {"relaxation_and_ground_state": ["The learned potential PET-OMat, first guess at the structure, which DFT may not use (12 atoms): 9 s on 4 vCPUs (AMD EPYC).", "r²SCAN single point, 2 runs (12 atoms): 14 s (192 k-points, light settings) and 40 s (36 k-points, spin-polarised) on 4 vCPUs (Intel Xeon).", "r²SCAN single point, 20 runs (spin-polarised): from 15 s (12 atoms, 192 k-points, light settings) to 82 s (24 atoms, 256 k-points) on 16 vCPUs (Intel Xeon), summing to 11 min.", "r²SCAN relaxation, 3 runs (spin-polarised): from 3.0 min (12 atoms, 180 k-points, 10 steps) to 10 min (24 atoms, 90 k-points, 8 steps) on 16 vCPUs (Intel Xeon), summing to 21 min.", "r²SCAN single point with band energies (24 atoms, 256 k-points, bands at 145 k-points, spin-polarised): 2.6 min on 16 vCPUs (Intel Xeon).", "r²SCAN single point with density of states (24 atoms, 45 k-points, 360-point k-mesh for the density of states, spin-polarised): 39 s on 16 vCPUs (AMD EPYC).", "r²SCAN+SOC single point with density of states (24 atoms, 45 k-points, 360-point k-mesh for the density of states): 3.9 min on 16 vCPUs (Intel Xeon).", "Together these used 11 vCPU-hours."]}}